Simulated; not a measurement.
{"formula": "PbB4O7", "space_group": "Pmn2_1", "property": "relaxed structure and ground state", "method": {"name": "AM05", "program": "VASP 6.6.1", "in_general": "The crystal is relaxed with density functional theory in VASP, a plane-wave PAW code, using AM05, a GGA functional, with spin. DFT starts from a learned potential's guess (PET-MAD or PET-OMat) where that lies near the starting structure, and from the starting structure too where the guess goes far. A few collinear magnetic orders are tried wherever a moment survives, and the relaxation keeps the starting symmetry unless such an order lowers it. All this is at 0 K, for perfectly ordered crystals, without zero-point energy, spin–orbit coupling, a Hubbard U or long-range dispersion forces. VASP gives the energies, forces and stresses, and our own optimiser moves the atoms and the cell, with the stress corrected for the finite cutoff.", "caveats": ["Spin–orbit coupling, which is left out, may narrow this gap. In our tests on 186 insulators with lead, pooled over methods from PBE and r²SCAN to hybrids and G₀W₀, it took 0.3 eV off the gap in the median, and up to 1.4."]}, "values": {"volume_Å3_per_atom": 8.6, "density_g_per_cm3": 5.83, "band_gap_eV": 4.22, "least_direct_gap_eV": 4.87, "magnetic_order": "none"}, "structure": {"cell": {"a": 10.877, "b": 4.464, "c": 4.252}, "sites": [["Pb", "2a", 0, 0.1944, 0], ["B", "4b", 0.1221, 0.6745, 0.491], ["B", "4b", 0.2485, 0.8241, 0.9643], ["O", "2a", 0, 0.7638, 0.3831], ["O", "4b", 0.1364, 0.732, 0.8233], ["O", "4b", 0.1445, 0.3606, 0.4187], ["O", "4b", 0.2192, 0.872, 0.3186]], "relaxed_in": "AM05", "starting_structure": "a measured one from the Crystallography Open Database", "before_relaxation": {"space_group": "Pmn2_1", "cell": {"a": 10.86, "b": 4.463, "c": 4.251}, "sites": [["Pb", "2a", 0, 0.1984, 0], ["B", "4b", 0.1224, 0.675, 0.4932], ["B", "4b", 0.2479, 0.82, 0.9652], ["O", "2a", 0, 0.765, 0.3842], ["O", "4b", 0.1361, 0.73, 0.8252], ["O", "4b", 0.1448, 0.362, 0.4182], ["O", "4b", 0.2195, 0.872, 0.3182]]}}, "measured": ["Measured at 293 K: a = 10.860 Å, b = 4.463 Å and c = 4.251 Å (Corker and Glazer, Acta Crystallographica B, 1996; COD 2101476). The relaxed volume is 0.2% larger. In the measured cell, the relaxed fractional coordinates put every atom within 0.02 Å of its measured place."], "notes_on_the_results": {"notes": ["Relaxed PbB₄O₇: space group Pmn2_1, 24 atoms in the primitive cell, 8.60 Å³ per atom, 5.83 g/cm³", "Neighbours: Pb has 7 O at 2.49 to 2.92 Å [5 more O at 3.02 to 3.10 Å]. B1 and B2 have 4 O at 1.42 to 1.56 Å. O1 and O3 have 2 B at 1.44 to 1.46 Å (131° apart) and 1 Pb at 2.49 to 2.52 Å. O2 has 2 B at 1.42 and 1.44 Å (124° apart) and 2 Pb at 2.65 and 2.92 Å. O4 has 3 B (1 at 1.53, 1 at 1.55 and 1 at 1.56 Å). The shortest Pb–B distance is 3.17 Å.", "Elemental O couldn't be calculated in AM05, so there is no formation energy.", "Magnetism: no moments survive from a start with parallel spins.", "Band gap (AM05): 4.22 eV, indirect, from the zone-boundary point k = (0, 0.5, 0) to Γ. The least direct gap is 4.87 eV, at Γ. Spin–orbit coupling, which is left out, may narrow this gap. In our tests on 186 insulators with lead, pooled over methods from PBE and r²SCAN to hybrids and G₀W₀, it took 0.3 eV off the gap in the median, and up to 1.4. Here k is in the reciprocal axes of the conventional cell."]}, "run_times": {"this_calculation": ["VASP, AM05 single point, 2 runs (24 atoms): 49 s (24 k-points, spin-polarised, light settings) and 76 s (100 k-points) on 32 vCPUs.", "The learned potential PET-OMat, finite-difference Hessian to precondition DFT's relaxation (24 atoms): 12 s on 4 vCPUs (AMD EPYC).", "VASP, AM05 relaxation (24 atoms, 24 k-points, 3 steps): 1.9 min on 32 vCPUs (AMD EPYC).", "VASP, AM05 single point with band energies (24 atoms, 60 k-points, bands at 95 k-points): 1.9 min on 32 vCPUs (AMD EPYC).", "Together these used 3.1 vCPU-hours."]}}